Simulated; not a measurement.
{"formula": "YFe12B6", "space_group": "R-3m", "property": "magnetocrystalline anisotropy and orbital moments", "method": {"name": "r²SCAN with spin–orbit coupling, in the projected form, by second variation, summed by tetrahedra, without the spins' canting", "program": "dft", "known_error": "On 20 ferromagnetic metals in our tests, given their measured structures and orders, it had the measured easy direction for 16 and the anisotropy constant within a factor of two for 10, but another order can reverse its sign. r²SCAN has no unique form for spins that can tilt. On 60 random magnets with small cells, in the DFT code but with smearing, older PAW data and coarser k-meshes, the spin–orbit part in its multicollinear form, which we trust less, differed from the projected form's by a median of 21%, and had the other sign for 6."}, "notes": ["The anisotropy is for 0 K, and includes the dipolar energy. We haven't tested the orbital moments against measurements.", "An element's sites are numbered as they come in the structure.", "The remaining notes are on the crystal's structure and ground state.", "r²SCAN puts the magnetic metals Cr, Fe and Co too low in energy beside many of their compounds, so one that has been made can seem unstable, most of all where that element is among its competing phases.", "r²SCAN can give a metal moments that are too large, or that the real one lacks, and can choose the wrong order."], "values": {"anisotropy_constant_MJ_per_m3": -0.92, "anisotropy_energy_meV_per_magnetic_atom": -0.095, "easy_plane_at_right_angles_to": "c", "direction_is_clear_of_the_k_point_error": true, "field_that_turns_it_out_of_the_plane_T": 1.5, "spin_magnetisation_T": 1.53, "orbital_moments_μB": {"spins along c": {"Y": -0.01, "Fe1": 0.051, "Fe2": 0.055, "B": -0.002}, "spins along a": {"Y": -0.017, "Fe1": 0.054, "Fe2": 0.059, "B": -0.003}}}, "structure": {"cell": {"a": 9.622, "c": 7.418}, "sites": [["Y", "3a", 0, 0, 0], ["Fe", "18g", 0.3749, 0, 0.5], ["Fe", "18h", 0.0892, 0.9108, 0.3593], ["B", "18h", 0.1548, 0.8452, 0.6083]], "relaxed_in": "r²SCAN", "starting_structure": "a calculated one from the Alexandria database"}, "ground_state": {"method": "r²SCAN", "program": "dft", "energy_above_hull_meV_per_atom": 73, "magnetic_order": "ferromagnetic"}, "notes_on_the_results": {"notes": ["Spin–orbit coupling is added to the collinear state by second variation. In r²SCAN the spin moments within atomic spheres are Y −0.20, Fe1 1.96, Fe2 2.61, B −0.19 μB.", "The spins lie in the plane at right angles to c. Along c they cost 0.095 meV per magnetic atom more, so K = −0.92 MJ/m³, to within about 0.02 from the k-points and how they are summed.", "In meV per magnetic atom, the energy along a less that along c is made of −0.080 from spin–orbit coupling in second variation with smearing, −0.003 from removing the smearing and −0.012 from the dipolar fields between the atoms (without a sample's shape). Half the change in each element's spin–orbit energy is Y −0.006, Fe −0.072, B +0.000. That splits what two elements cause together equally between them, and would add up to the first part if second order were exact.", "Orbital moments are means over a site's atoms, projected on orthogonalised (Löwdin) atomic orbitals, in second variation, and positive where parallel to the atom's spin.", "As a magnet it has no easy axis, and so no magnetic hardness.", "The dipolar part is summed over the spin density of the run without spin–orbit coupling. It leaves out each atom's field on itself, taking an atom to be all the points that lie nearest to it.", "In its projected form, r²SCAN sees the spin density only along the direction that is being tested, so a tilt of the spins away from that direction has no exchange field. Symmetry lets the spins cant when they lie along some of these directions. The projected form leaves out the energy of that canting, which can exceed the whole anisotropy, and reverse its sign.", "The finest k-mesh has 1,728 points. The directions' energies are summed on it by tetrahedra, which have no smearing but converge more slowly with the k-mesh. The density, the spin and orbital moments and the elements' shares have a Gaussian smearing of 0.1 eV. The PAW data and the cutoff, of 561 eV, are the defaults of the DFT code."]}, "run_times": {"this_property": ["r²SCAN single point (19 atoms, 6×6×6 k-mesh, spin-polarised): 42 s on 4 vCPUs (Intel Xeon).", "NumPy and SciPy, dipolar sum over the spin density: 12 s on 4 vCPUs (Intel Xeon).", "r²SCAN single point with force-theorem magnetic anisotropy, continued from the converged state (19 atoms, 6×6×6 k-mesh, 12×12×12 k-mesh for the non-self-consistent bands, spin-polarised): 7.3 min on 4 vCPUs (Intel Xeon).", "Together these used 33 vCPU-minutes."]}}